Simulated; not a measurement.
{"fragment": "CNH2", "formula": "CH2N", "face": "Al₃Ti(110)", "about": "Part of a network of reactions for the thermal atomic layer deposition of Al3Ti on itself. The slab was cut from the crystal at rev-vdW-DF2's lattice (a = 3.833, c = 8.610 Å), and is 8.1 Å thick, with its lowest 57% of atoms held and Al outermost. In rev-vdW-DF2 it had the lowest surface energy of 23 endings of 9 low-index faces that aren't polar, each in its smallest cell, at chemical potentials midway between those of the film's equilibria with its two neighbouring solids. In rev-vdW-DF2's tests of this slab with Cl, CO and an adatom, a finer k-mesh than the energies' moved an energy of adsorption by up to 0.03 eV (1.9%), a wider cell (where the site was the same) by 0.007 eV (0.5%), and more held layers by 0.07 eV (4.5%), where the percentages are of those energies' mean size.", "method": "Plane-wave PAW DFT. rev-vdW-DF2 made the structures and vibrations, from starts that learned potentials proposed, and r²SCAN+rVV10, optB88-vdW and RPBE are single points on those structures. optB88-vdW is close kin to rev-vdW-DF2, so their agreement shows little, and RPBE has no dispersion, so it binds large fragments too weakly. A star marks what is adsorbed. Each fragment is alone in its cell on a clean face, where a film that grows is crowded and rough. Energies are electronic, with no zero-point energy unless they say so. The slab is Al66Ti18, with its lowest 48 atoms held, in a cell of 1.40 nm² by 25 Å, with a dipole correction. Its k-mesh is 2×2 shifted for structures and 3×3 shifted for energies, which are extrapolated from a Gaussian smearing of 0.2 eV. Each energy had a search for lower electronic states. rev-vdW-DF2's also tested for a magnet, and the other methods have spin only where it found one. Free molecules and solids were relaxed in rev-vdW-DF2 too, in cells and meshes of their own, and each method has one cutoff for them and the slab. Atoms count as bonded within 1.22 times the sum of their covalent radii plus 0.1 Å, and hollows of different stacking aren't told apart. Wavenumbers are with the slab held still, so by the reduced mass the stretch of a bond to one of its atoms is too low, by up to about half where that atom is much the lighter.", "search": "The learned potential PET-MAD relaxed 40 starts, which were made by docking it at random sites. It then tried 16 changes to the lowest. Another learned potential relaxed 96 more starts. DFT relaxed 5 of the proposed structures.", "known_errors": ["Against 9 binding energies of H, O and small molecules on Ru, Rh and Ir, derived from measurements, the mean absolute error was 0.33 eV (29% of the mean size) in rev-vdW-DF2, 0.49 (43%) in r²SCAN+rVV10, 0.33 (29%) in optB88-vdW and 0.29 (25%) in RPBE. In rev-vdW-DF2, all of them were too strong. RPBE's error is mostly that of NH₃ and two alkanes, which it binds too weakly or not at all. In rev-vdW-DF2, 7 differences between them of over 0.2 eV (0.61 on average) were 25% off, and 100% had the right sign. So rev-vdW-DF2 missed our pass mark (0.2 eV and 25%, with differences under 50% off and 85% right in sign). Trends between faces are barely tested. No measured case had a halogen, a precursor or a large ligand, or was on Mo or a compound.", "A random 75 early fragments were searched again, about three times as hard and from another seed. In rev-vdW-DF2 that found a state over 0.1 eV lower (3% of a mean formation energy) in 6 of them, by at most 0.8 eV. The larger ones among them had had about 50 to 65 starts on PET-MAD, where later ones have 112."], "formation_energy_eV": {"reaction": "CH4(g) + NH3(g) → CNH2* + 2.5 H2(g)", "rev-vdW-DF2": 1.65, "r²SCAN+rVV10": 1.87, "optB88-vdW": 1.61, "RPBE": 2.46, "range": "0.85 eV, 45% of their mean size (0.26 eV without RPBE)", "signs": "agree"}, "in_rev-vdW-DF2": {"bonded": "C to 3 Al and 1 Ti; N to 1 Al", "bonds_to_the_slab_Å": {"C1–Ti(s)": [2.01], "C1–Al(s)": [2.05, 2.12, 2.21], "N2–Al(s)": [2.06]}, "own_bonds_Å": {"C1–N2": 1.47, "N2–H3": 1.03, "N2–H4": 1.03}, "bader_charge_e": -1.99, "bader_charges_e": {"C1": -1.52, "N2": -1.19, "H3": 0.37, "H4": 0.36}, "work_function_eV": {"clean": 4.3, "with_it": 3.92}, "d_band_centre_of_the_bonded_atoms_when_clean_eV": 1.23, "largest_move_of_a_slab_atom_Å": 0.2, "poses_and_their_eV_above_it_on_the_structures_mesh": [["C to 3 Al and 1 Ti; N to 1 Al", 0.0], ["C to 2 Al and 1 Ti; N to 1 Ti", 0.08], ["C to 2 Al and 1 Ti", 0.14], ["C to 2 Al and 1 Ti; N to 1 Al", 0.15]], "structure_Å": "C1 0.00 0.00 0.22; N2 0.19 0.67 1.51; H3 -0.58 0.48 2.17; H4 1.10 0.49 1.97; Ti(s) -1.37 0.05 -1.25; Al(s) 1.44 0.08 -1.24; Al(s) -0.05 2.21 0.16; Al(s) -0.05 -2.12 0.04"}, "run_times": ["a search for a fragment's poses with the learned potential PET-MAD (88 atoms): 167 s on 16 vCPUs (AMD EPYC).", "relaxations with a learned potential, and not DFT (88 atoms): 11 s on one shared H100.", "rev-vdW-DF2 relaxation of a slab, 6 runs (84 to 88 atoms): 22 to 230 s each on 16 vCPUs (AMD EPYC, Intel Xeon).", "rev-vdW-DF2 single point on a slab, with a search for lower electronic states, 4 runs (84 to 88 atoms): 16 to 574 s each on 16 vCPUs (AMD EPYC, Intel Xeon).", "r²SCAN+rVV10 single point on a slab, with a search for lower electronic states, 2 runs (84 to 88 atoms): 87 to 98 s each on 16 vCPUs (AMD EPYC).", "optB88-vdW single point on a slab, with a search for lower electronic states, 2 runs (84 to 88 atoms): 23 to 127 s each on 16 vCPUs (AMD EPYC, Intel Xeon).", "RPBE single point on a slab, with a search for lower electronic states, 2 runs (84 to 88 atoms): 21 to 39 s each on 16 vCPUs (AMD EPYC, Intel Xeon).", "rev-vdW-DF2 force constants of an adsorbate by finite differences in the DFT code (88 atoms): 274 s on 16 vCPUs (AMD EPYC)."]}